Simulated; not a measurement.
{"formula": "CrMnFe2", "space_group": "P4mm", "property": "electric field gradients and quadrupole couplings", "method": {"name": "r²SCAN", "program": "dft", "known_error": "In our tests on 74 crystals, none a known magnet or with a U, 83 quadrupole couplings lay typically 10% from the measured ones, but small ones can be far off, and in four salts with nearly degenerate d orbitals Fe's Mössbauer splittings were mostly 1.6 to 3 times too large."}, "notes": ["The gradients are for atoms at rest. Vzz is the tensor's principal value of largest size. A coupling is the size of eQVzz/h, for the isotope's tabulated quadrupole moment Q (Stone, IAEA, INDC(NDS)-0833, 2021). A site's number counts its element's sites in the structure's order.", "The gradients are those of the magnetic state, whose order, uneven filling of the orbitals or slight distortion can give a site a gradient or an asymmetry that the structure's symmetry forbids. Where it makes a site's atoms differ, the largest is given. An NQR line leaves out the hyperfine field of that order, which would split it.", "The remaining notes are on the crystal's structure and ground state.", "r²SCAN puts the magnetic metals Cr, Fe and Co too low in energy beside many of their compounds, so one that has been made can seem unstable, most of all where that element is among its competing phases.", "r²SCAN can give a metal moments that are too large, or that the real one lacks, and can choose the wrong order."], "caution": "Some of these results are doubtful; see the notes after them.", "values": {"sites": {"Cr": {"Vzz_1e21_V_per_m2": -0.79, "asymmetry": 0.0, "isotope": "53Cr", "quadrupole_coupling_size_MHz": 2.88, "highest_NQR_line_MHz": 1.44}, "Mn": {"Vzz_1e21_V_per_m2": -0.87, "asymmetry": 0.0, "Vzz_axis": "along c (towards a neighbouring Fe)", "isotope": "55Mn", "quadrupole_coupling_size_MHz": 6.91, "highest_NQR_line_MHz": 2.07}, "Fe1": {"Vzz_1e21_V_per_m2": 2.25, "asymmetry": 0.0}, "Fe2": {"Vzz_1e21_V_per_m2": -0.03}}}, "structure": {"cell": {"a": 2.927, "c": 5.812}, "sites": [["Cr", "1a", 0, 0, 0], ["Mn", "1b", 0.5, 0.5, 0.2534], ["Fe", "1a", 0, 0, 0.5118], ["Fe", "1b", 0.5, 0.5, 0.7386]], "relaxed_in": "r²SCAN", "starting_structure": "a calculated one from the Alexandria database"}, "ground_state": {"method": "r²SCAN", "program": "dft", "energy_above_hull_meV_per_atom": 76, "magnetic_order": "ferrimagnetic"}, "notes_on_the_results": {"notes": ["By Löwdin's projections, Mn's d orbitals hold 5.74 electrons, and dxy + dx²−y² − (dxz + dyz)/2 − dz² is −0.01, with z along the axis of Vzz. These counts move charge from anions to cations, so they compare only between sites with like neighbours, and to about 0.03 electron. A positive imbalance makes Vzz more positive, but uneven p orbitals, which aren't counted, often outweigh it.", "At Cr, Fe1 and Fe2, a coarser mesh of k-points may change the gradient by up to a quarter, or by 0.04 × 10²¹ V/m² where it is small.", "At Fe2 the asymmetry comes out as 0.00. Only Vzz is given as a value, and it shows only that the gradient is near zero, since in a metal so small a one may be mostly the k-mesh's noise.", "The remaining notes are on the crystal's structure and ground state.", "The crystal's relaxation moved far from the starting structure.", "The crystal's relaxation began in space group Cmm2 with 4 atoms in the primitive cell, and ended within 0.03 Å of the higher symmetry of space group P4mm."]}, "run_times": {"this_property": ["r²SCAN single point with electric field gradients, 2 runs (4 atoms, spin-polarised): 57 s (7,938 k-points) and 1.7 min (20,384 k-points) on 16 vCPUs (Intel Xeon).", "r²SCAN single point (4 atoms, 4,096 k-points, spin-polarised): 2.0 min on 4 vCPUs (Intel Xeon).", "Together these used 51 vCPU-minutes."]}}